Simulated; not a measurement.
{"formula": "YBiO3", "space_group": "Pnma", "property": "quasiparticle band gap", "method": {"name": "G₀W₀ from r²SCAN, without phonons or spin–orbit coupling, but for the values that name the coupling", "program": "dft", "known_error": "In our tests on nine simple compounds of Tl, Pb or Bi, G₀W₀ from r²SCAN was 0.3 eV too wide on average with spin–orbit coupling."}, "notes": ["For the gap with spin–orbit coupling, each band edge is moved as the coupling moves it in r²SCAN.", "Excitons absorb light below this gap: by some tens of meV in a covalent semiconductor, by up to several tenths of an eV in an oxide, and by 1 to 4 eV where molecular ions or separate groups, such as NO₂⁻ or VO₄³⁻, hold them.", "The DFT code gives the quasiparticle levels, and our own scripts extrapolate them in plane waves and k-points and interpolate them onto a denser mesh of k-points."], "caution": "Some of these results are doubtful; see the notes after them.", "values": {"band_gap_eV": 4.42, "gap_type": "direct", "valence_top_at": "Γ", "conduction_bottom_at": "Γ", "least_direct_gap_eV": 4.42, "numerical_error_eV": 0.08, "quasiparticle_weight_at_valence_top": 0.77, "quasiparticle_weight_at_conduction_bottom": 0.82, "gap_between_the_same_states_in_r²SCAN_eV": 3.35, "gap_between_the_same_states_with_bare_exchange_eV": 10.3, "band_gap_with_spin_orbit_eV": 4.02, "gap_type_with_spin_orbit": "direct, or nearly so", "least_direct_gap_with_spin_orbit_eV": 4.02}, "measured": ["Measured on YBiO3 (defective fluorite-type cubic, Fm-3m): smallest direct gap 3.6 eV (film, spectroscopic ellipsometry and optical transmission)."], "structure": {"cell": {"a": 6.233, "b": 8.395, "c": 5.755}, "sites": [["Y", "4a", 0, 0, 0], ["Bi", "4c", 0.0302, 0.25, 0.4875], ["O", "4c", 0.4486, 0.25, 0.6484], ["O", "8d", 0.1798, 0.567, 0.6638]], "relaxed_in": "r²SCAN", "starting_structure": "a calculated one from the Alexandria database"}, "ground_state": {"method": "r²SCAN", "program": "dft", "energy_above_hull_meV_per_atom": 53, "band_gap_eV": 3.35, "band_gap_with_spin_orbit_eV": 2.95, "magnetic_order": "none"}, "notes_on_the_results": {"notes": ["Those differ slightly, which adds to the error of any difference between the runs, and can by itself fail a check.", "On 24 k-points, with the screening and the empty bands cut off at 100 eV, G₀W₀'s gap is an unconverged 4.03 eV. Extrapolating the mesh, from 8 and 24 points, changes that by −0.01 eV. Extrapolating the basis, by runs with harder PAW files and cutoffs of up to 260 eV on a coarser mesh, and by a remainder that is fitted to higher cutoffs in small cells, changes it by +0.40 eV. The numerical error is about ±0.08 eV, mostly from the basis."]}, "run_times": {"this_property": ["G₀W₀@r²SCAN quasiparticle energies with their ground state, 2 runs (20 atoms, 772 bands, 100 eV screening cutoff): 14 s (2 k-points) and 42 s (8 k-points) on 4 vCPUs (AMD EPYC).", "G₀W₀@r²SCAN quasiparticle energies with their ground state (20 atoms, 24 k-points, 772 bands, 100 eV screening cutoff): 32 s on 16 vCPUs (AMD EPYC).", "G₀W₀@r²SCAN quasiparticle energies with their ground state, 2 runs (20 atoms, 2 k-points): 3.0 min (840 bands, 105 eV screening cutoff) and 9.4 min (1,553 bands, 165 eV screening cutoff) on 4 vCPUs (AMD EPYC).", "G₀W₀@r²SCAN quasiparticle energies with their ground state (20 atoms, 2 k-points, 2,971 bands, 260 eV screening cutoff): 14 min on 16 vCPUs (Intel Xeon).", "r²SCAN single point with band energies (20 atoms, 36 k-points, bands at 7 k-points): 11 s on 4 vCPUs (AMD EPYC).", "r²SCAN+SOC single point with band energies (20 atoms, 36 k-points, with a search for the band edges over many further k-points): 19 s on 16 vCPUs (AMD EPYC).", "Together these used 4.7 vCPU-hours."]}}